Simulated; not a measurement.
{"formula": "Dy2Hf2Mo7O28", "space_group": "C2/c", "property": "effective masses", "method": {"name": "r²SCAN without spin–orbit coupling or phonons, as the bare bands' conductivity masses, averaged over each edge's carriers at 300 K", "program": "Our DFT code and BoltzTraP2 26.3.1"}, "notes": ["A carrier's mass is the harmonic mean over directions.", "The distance to the next band is the least at one k-point, among the states within 0.1 eV of the edge.", "A density-of-states mass gives the effective density of states at 300 K, and can lie under the conductivity mass where a band isn't parabolic.", "Real 4f levels, which are left out, can lie within the gap, and then take the place of a band edge.", "Values are capped at 50 mₑ. A heavier mass is only rough, and the interpolation's noise can make it far too light.", "Coordinates of k are in the reciprocal axes of the conventional cell.", "The remaining notes are on the crystal's structure and ground state.", "Dy is calculated as trivalent, with its 4f electrons held in the core, so their moment and levels are left out. Its PAW file is pslibrary's, regenerated with an added f projector that was set by agreement with VASP.", "The gap in r²SCAN is usually too narrow, but the 4f levels that are left out, above all Pr's and Tb's, can really lie inside a wide gap, and make the real one narrower still.", "The ground state's values with spin–orbit coupling are our DFT code's without it, plus the changes that VASP finds in r²SCAN, since our DFT code can't add it with our PAW files that hold 4f electrons in the core."], "caution": "Some of these results are doubtful; see the notes after them.", "values": {"electron_mass_mₑ": 4.2, "electron_masses_by_direction_mₑ": {"at 10° from c": 2.6, "at 10° from the normal to the bc plane": 4.8, "along b": 8.5}, "electron_density_of_states_mass_mₑ": 7.2, "effective_density_of_conduction_states_at_300_K_per_cm3": 4.8e+20, "conduction_bottom_at": "near k = (0.83, 0.28, −0.42)", "distance_to_the_next_conduction_band_eV": 0.0, "hole_mass_mₑ": 15, "hole_masses_by_direction_mₑ": {"at 3° from c": 5.7, "at 3° from the normal to the bc plane": 45, "along b": "over 50"}, "hole_density_of_states_mass_mₑ": 9.6, "effective_density_of_valence_states_at_300_K_per_cm3": 7.4e+20, "valence_top_at": "zone-boundary point k = (1, 0, 0)", "distance_to_the_next_valence_band_eV": 0.0}, "structure": {"cell": {"a": 20.757, "b": 9.854, "c": 13.82, "beta": 112.87}, "sites": [["Dy", "8f", 0.1369, 0.0106, 0.4348], ["Hf", "8f", 0.1156, 0.4649, 0.6852], ["Mo", "4e", 0, 0.2917, 0.25], ["Mo", "8f", 0.0605, 0.131, 0.6463], ["Mo", "8f", 0.1594, 0.3837, 0.9769], ["Mo", "8f", 0.2435, 0.2614, 0.3286], ["O", "8f", 0.0202, 0.0522, 0.8927], ["O", "8f", 0.0415, 0.3955, 0.184], ["O", "8f", 0.0451, 0.3131, 0.6244], ["O", "8f", 0.0621, 0.1919, 0.3437], ["O", "8f", 0.1065, 0.1011, 0.7803], ["O", "8f", 0.1075, 0.0626, 0.5764], ["O", "8f", 0.1164, 0.4902, 0.0399], ["O", "8f", 0.1276, 0.4268, 0.8403], ["O", "8f", 0.1435, 0.2139, 0.9948], ["O", "8f", 0.1874, 0.1355, 0.335], ["O", "8f", 0.1944, 0.3884, 0.2365], ["O", "8f", 0.1911, 0.3146, 0.7097], ["O", "8f", 0.2178, 0.1635, 0.5487], ["O", "8f", 0.2485, 0.4146, 0.0317]], "relaxed_in": "r²SCAN", "starting_structure": "a measured one from the Crystallography Open Database"}, "ground_state": {"method": "r²SCAN", "program": "our DFT code", "energy_above_hull_meV_per_atom": 0, "magnetic_order_without_4f_moments": "none"}, "notes_on_the_results": {"notes": ["Holes, whose edge lies at the zone-boundary point k = (1, 0, 0): 5.71 mₑ at 3° from c, 44.6 at 3° from the normal to the bc plane and 130 along b, with a harmonic mean of 14.6. Their density-of-states mass, with all bands and valleys, is 9.55 mₑ. At the edge's own wavevector, the next band lies 0.12 eV lower. Among the states within 0.1 eV of the edge, that vertical distance falls to zero."], "on_the_method": {"known_error": "We have no test on bands as narrow as its electrons' and holes', whose masses depend strongly on the functional, and whose real carriers often hop as small polarons."}}, "run_times": {"this_property": ["Our DFT code, r²SCAN single point with band energies, 8 runs (78 atoms, 12 k-points): from 37 s (bands at 2 k-points) to 6.7 min (bands at 160 k-points) on 16 vCPUs (Intel Xeon), summing to 32 min.", "BoltzTraP2, band interpolation and Boltzmann transport (78 atoms, 18 bands, 373 irreducible k-points): 3 s on 4 vCPUs (Intel Xeon).", "Together these used 8.5 vCPU-hours."]}}